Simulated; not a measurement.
{"material": "amorphous Si₂₂Zr₁₈Zn₆Te₅₄ oxide", "nominal_atomic_percent": {"O": 65.99, "Si": 7.48, "Te": 18.37, "Zn": 2.04, "Zr": 6.12}, "how_its_cells_were_made": "The learned potential PET-MAD-S 1.6 cooled 6 melts of about 98 atoms (starting temperature 3100 to 4000 K) at 67 to 88 K/ps, with its pressure corrected to DFT's, to 45% of their starting temperature, and then to 300 K in a few ps. VASP, in r²SCAN+rVV10 without spin, then relaxed each glass's atoms and volume at 0 K. Springs kept the hot anions from pairing. So fast a quench leaves more disorder than a real glass has, and the composition may really crystallise or unmix.", "cell": "Number 3 of 6. One cell's values scatter about the glass's.", "atoms_in_the_cell": {"O": 64, "Si": 7, "Te": 18, "Zn": 2, "Zr": 6}, "structure": {"method": "A learned potential's quench, last relaxed in r²SCAN+rVV10 by our DFT code.", "cubic_cell_side_angstrom": 11.481, "positions_angstrom": {"O": [[4.39, 2.15, 2.23], [1.11, 7.91, 7.81], [2.91, 9.05, 9.28], [7.44, 2.77, 2.52], [7.43, 4.96, 6.95], [10.49, 7.66, 6.24], [5.53, 8.93, 9.73], [9.57, 6.58, 3.68], [1.38, 6.99, 11.4], [6.63, 1.75, 10.07], [10.67, 5.26, 0.81], [2.37, 0.35, 4.16], [1.05, 4.95, 2.97], [0.36, 3.45, 5.54], [4.53, 9.7, 7.38], [7.24, 1.05, 6.29], [4.78, 7.64, 3.26], [11.27, 0.11, 5.2], [7.25, 9.67, 4.46], [4.73, 11.3, 9.51], [10.53, 10.88, 10.04], [0.32, 10.92, 2.6], [1.96, 5.67, 8.83], [2.21, 11.31, 7.25], [0.4, 7.89, 2.18], [1.09, 0.99, 9.52], [1.1, 6.04, 5.96], [10.22, 7.63, 10.97], [6.14, 0.72, 3.51], [5.81, 6.22, 5.26], [5.48, 4.18, 8.82], [3.51, 4.93, 1.38], [7.72, 7.55, 6.31], [9.09, 3.28, 5.03], [5.08, 10.18, 2.39], [11.35, 1.49, 0.95], [5.64, 2.88, 4.97], [1.25, 8.65, 5.24], [2.92, 3.06, 8.79], [2.66, 3.14, 3.66], [3.0, 2.52, 5.96], [10.76, 1.09, 7.78], [1.37, 4.2, 10.9], [8.89, 0.58, 4.07], [3.95, 6.69, 9.85], [10.06, 3.7, 7.68], [9.34, 9.56, 1.09], [3.44, 5.67, 4.25], [8.92, 0.78, 0.42], [0.86, 9.63, 0.24], [5.66, 5.19, 2.84], [4.57, 0.2, 5.68], [3.75, 4.73, 6.83], [9.08, 10.51, 6.34], [2.87, 8.57, 1.58], [5.85, 6.84, 7.94], [5.8, 3.64, 0.6], [5.6, 6.19, 0.38], [10.17, 2.72, 10.1], [10.0, 9.61, 4.1], [7.02, 8.55, 2.0], [7.65, 5.46, 9.77], [7.55, 11.0, 8.56], [7.58, 8.07, 10.83]], "Si": [[6.65, 6.41, 6.63], [4.92, 6.15, 3.94], [4.36, 9.77, 9.01], [1.39, 8.29, 0.95], [0.62, 7.57, 6.26], [9.75, 11.0, 4.91], [5.18, 4.97, 1.31]], "Te": [[7.02, 10.44, 2.77], [0.67, 0.92, 3.71], [4.83, 8.45, 1.56], [0.04, 2.6, 8.71], [0.26, 11.04, 8.57], [11.29, 6.07, 10.73], [6.6, 11.42, 10.16], [10.28, 4.41, 5.92], [3.01, 4.59, 10.05], [7.35, 4.0, 8.66], [8.69, 7.8, 0.8], [2.94, 7.29, 8.26], [4.27, 3.01, 7.39], [3.24, 10.39, 6.04], [7.17, 10.73, 6.66], [6.1, 1.95, 1.47], [2.07, 3.77, 1.96], [9.79, 2.41, 0.5]], "Zn": [[11.03, 6.14, 2.56], [0.44, 9.16, 3.63]], "Zr": [[9.06, 7.96, 4.91], [10.79, 10.84, 0.53], [2.27, 4.5, 5.33], [7.49, 2.15, 4.53], [4.2, 1.69, 4.29], [6.07, 6.95, 9.94]]}}, "density": {"method": "The volume that VASP's r²SCAN+rVV10 gave after the learned potential's quench.", "known_error": "It was 4% from the measured density (root mean square) in 45 oxide glasses and dense films.", "g_per_cm3": 4.6}, "thermal_conductivity": {"method": "Calculated by the harmonic theory of Allen and Feldman, in r²SCAN+rVV10 without spin, by our plane-wave PAW DFT code. That relaxed the cell's atoms again at its volume, to 0.003 eV/Å, and found its force constants by perturbation theory, at 500 eV and Γ. They were interpolated to 4×4×4 wavevectors, with the long-ranged forces of the Born charges. A mode's diffusivity sums its couplings to the others by the heat flux, and we gave that sum's delta function a Gaussian's standard deviation of 1.1 meV, which is four spacings of the lower half of the modes. The modes have Bose–Einstein statistics, and the structure is frozen at every temperature. Anharmonicity, the long free paths of sound waves, any electrons' heat and a film's interfaces are left out.", "known_error": "It usually reads low, and it failed its check on films. For about 55 bulk oxide glasses at room temperature, it gave a median 0.8 of the measured value, and 0.65 to 1.1 for eight in ten. About a quarter of those were measured as diffusivities, which we multiplied by our own heat capacities. For 19 oxide and nitride films the median was 0.8 too, but that range was 0.5 to 1.6, and it predicted the changes between one laboratory's films no better than assuming none. In–Zn and In–Ga–Zn oxides read 0.45 to 0.75, and no oxide of Hf or Zr could be checked. Other temperatures are nearly unchecked, and the cold values can be much lower still, as Si₃N₄'s was at 100 K.", "at_300_k_w_per_m_k": 0.469, "along_x_y_and_z_at_300_k_w_per_m_k": [0.509, 0.422, 0.476], "by_temperature_w_per_m_k": {"100 K": 0.275, "150 K": 0.353, "200 K": 0.405, "250 K": 0.442, "300 K": 0.469, "400 K": 0.504, "500 K": 0.525, "600 K": 0.538}}, "dielectric_response": {"method": "Perturbation theory in r²SCAN+rVV10 by our DFT code, on a shifted 2×2×2 mesh, with the ions' part from the harmonic modes at Γ. One soft mode can dominate that part in a cell.", "known_error": "These weren't themselves checked against measurements. In 356 oxide cells both constants were a median 2% above those of a method in VASP, whose static constant erred by about 25% against measured oxides. That one was 1.6 to 1.8 times too high for five of nine films with much La or Zr, and only 0.4 to 0.6 of the four highest measured constants, those of Nb₂O₅, SrTa₂O₆, LaLuO₃ and a bismuth borate.", "electronic_dielectric_constant": 3.7, "static_dielectric_constant": 13.8, "mean_born_charges_e": {"O": -2.02, "Si": 3.57, "Te": 3.88, "Zn": 2.15, "Zr": 5.0}}, "run_times": ["r²SCAN+rVV10 relaxation, perturbation theory with a field and Allen–Feldman sums in our DFT code (97 atoms): 707 s on 16 vCPUs (AMD EPYC)."]}